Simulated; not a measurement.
{"formula": "MnGaF5·2H2O", "space_group": "Imma", "property": "lattice thermal conductivity", "of": {"temperature_K": 300}, "method": {"name": "the phonons' Boltzmann equation with three-phonon, four-phonon and isotope scattering but none by spins, and wave-like tunnelling between branches, on forces from r²SCAN+U", "program": "The DFT code, phono3py 4.13 and FourPhonon 1.3, with our own scripts for the force constants", "known_error": "In our tests near 300 K, some in PBEsol, crystals that were too anharmonic for this method or had imaginary modes came out at 0.3 to 4 times the measured value."}, "notes": ["The crystal is taken as perfectly ordered, and any mixing of its elements on one kind of site, as in a solid solution, would usually lower the conductivity, and greatly if their masses differ widely.", "The forces are those of the antiferromagnetic state that was calculated, at 0 K. Heat that the spins carry is left out, and so is their scattering of phonons. That scattering would lower the lattice's part, above all where the spins are disordered. In our test at 300 K, MnF₂, MnO and MnTe, and NiO and Fe₂O₃ with a U, came out at 0.7 to 1.4 times their measured conductivities, but Cr₂O₃ at 3.4 times.", "An element's sites are numbered in the order in which the structure lists them.", "Wavevectors q are in the reciprocal axes of the conventional cell. After ≡ comes the shortest equivalent one.", "The remaining notes are on the crystal's structure and ground state.", "In our tests on five chlorides and bromides, the gap in r²SCAN with a U was up to 1.5 eV too narrow. We have tested no fluoride, whose gap may be several eV too narrow.", "r²SCAN+U can choose the wrong magnetic order, or give one to a crystal that really has none."], "caution": "Some of these results are doubtful; see the notes after them.", "structure": {"cell": {"a": 7.515, "b": 10.771, "c": 6.6}, "sites": [["Mn", "4a", 0, 0, 0], ["Ga", "4c", 0.25, 0.25, 0.25], ["O", "8h", 0, 0.072, 0.6971], ["H", "16j", 0.1031, 0.0928, 0.6149], ["F", "4e", 0, 0.25, 0.3152], ["F", "16j", 0.2145, 0.1263, 0.0535]], "relaxed_in": "r²SCAN+U (U = 1.7 eV on Mn)", "starting_structure": "a calculated one from the Materials Project"}, "values": {"conductivity_W_per_m_K": null}, "ground_state": {"method": "r²SCAN+U", "program": "dft", "energy_above_hull_meV_per_atom": 0, "magnetic_order": "antiferromagnetic"}, "notes_on_the_results": {"notes": ["The conductivity isn't settled, since the calculation gives its phonons a mean width of 51.2% of their frequencies, counting none as over 100%, which is too wide for the method, whose limit is 8%. That width may be the method's error, since the crystal has stiff bonds, with phonons up to 3676 cm⁻¹, and where such bonds swing, as in a molecular ion, this method can overstate four-phonon scattering. Without four-phonon scattering, whose calculated rates are unsure once they are so high, the mean width would be 4.5%. The fitted force constants give no imaginary phonon.", "The solution itself came to 1.51 W/(m K), as a mean over directions. That and the figures below may be far off, and count as no values. In our tests, crystals that were too anharmonic mostly came out at 0.4 to 0.9 times their measured conductivities, but CuI at 4 times. The force constants were fitted to the forces in 54 randomly displaced supercells, with Born charges found by perturbation theory with PBEsol+U, on the crystal as relaxed in that, with a U of 3.9 eV on Mn.", "By direction, the solution came to 2.13 W/(m K) along a, 1.02 along b and 1.38 along c.", "The heat capacity is 2.76 MJ/(m³ K). In displacements as large as classical thermal motion's, the cubic forces are 21% of the harmonic ones. The strongest bonds set that figure, which says little of a loosely held atom. Over all the modes, most of which carry little heat, the phonons' widths are on average 51.2% of their frequencies, and would be 4.5% without four-phonon scattering. Four-phonon collisions make 56% of the scattering of those that carry the heat.", "Half of the heat is carried by phonons below 37 cm⁻¹, and nine tenths below 176, in a spectrum that reaches 3676 and whose widest gap runs from 1697 to 3575. Half is carried by free paths of over 15 nm, in modes that hold 0.20% of the heat capacity. Half is carried by phonons that are faster than 3.0 km/s, and half by those that live longer than 5.3 ps. These medians follow whichever modes still carry the heat, so more scattering can raise them. Those figures are of the mean over directions. In the worst one, half of the heat is carried by modes that hold 0.07% of the heat capacity, and the carriers' velocities have a median component that way of 2.7 km/s, and their lifetimes a median of 6.1 ps. In the best, those are 0.14%, 2.3 km/s and 1.2 ps.", "By frequency, in steps of 25 cm⁻¹ from zero, the shares of the heat are 9, 59, 10, 3, 2, 3, 3, 4 and 2%, with 5% above 225. By branch, counted from the lowest at each wavevector, the first 6 carry 27, 38, 13, 1, 1 and 1%, and the other 72 together 19%.", "These are the 8 modes with the largest shares of the heat on this mesh of 210 wavevectors, each with its number of equivalent wavevectors, its frequency, speed and lifetime, and their joint share: branch 2 at q = (0, 1/3, 0), ×2, 35 cm⁻¹, 3.3 km/s, 13 ps, 12.5%; branch 3 at q = (0, 0, 1/7), ×2, 34 cm⁻¹, 4.5 km/s, 6.3 ps, 6.6%; branch 2 at q = (0, 1/3, 1/7), ×4, 41 cm⁻¹, 3.0 km/s, 4.9 ps, 5.9%; branch 1 at q = (0, 0, 1/7), ×2, 23 cm⁻¹, 3.1 km/s, 11 ps, 5.8%; branch 2 at q = (1/5, 1/3, 0), ×4, 40 cm⁻¹, 2.6 km/s, 6.1 ps, 5.6%; branch 1 at q = (1/5, 0, 1/7), ×4, 33 cm⁻¹, 2.8 km/s, 5.8 ps, 5.1%; branch 2 at q = (1/5, 0, 0), ×2, 30 cm⁻¹, 3.2 km/s, 6.9 ps, 5.0%; branch 1 at q = (1/5, 0, 0), ×2, 28 cm⁻¹, 3.1 km/s, 6.1 ps, 4.2%. The modes nearest Γ also stand for the longer waves that the mesh misses, so their shares, and those of the lowest frequencies, depend on the mesh. The four-phonon rates are sampled at random, so the lifetime and share of a mode that is scattered mostly that way can be far off.", "It would be 95% higher without four-phonon scattering, the same with one isotope of each element, and the same by relaxation times. Tunnelling between modes gives 75% of it, or 1.1 W/(m K), which is left out of the shares of the heat above. Our own correction for the longest sound waves, which phono3py's mesh samples poorly, gives 6% of the conductivity. In grains of 100 nm, whose walls scatter every phonon, it is 1.45 W/(m K), or 96% as much. That includes 1.1 W/(m K) of tunnelling, which was calculated again with the walls' scattering added to the modes' widths. Of the heat in those grains, tunnelling aside, half is carried below 40 cm⁻¹ and nine tenths below 185, and the lowest three branches carry 74%. With tunnelling, the conductivity within such a grain is 2.08 W/(m K) along a, 0.93 along b and 1.32 along c. Tunnelling isn't calculated again for the mean values without four-phonon scattering and with one isotope of each element, but is held at 1.1 W/(m K).", "By the fitted force constants, the lowest optical mode at Γ is 82 cm⁻¹, moving the atoms mostly along b, with 77% of its kinetic energy on O and 11% on Mn; and the lowest mode of the waves that double the cell, at the zone-boundary point q = (0, 0, 1) ≡ (0, 1, 0), is 41 cm⁻¹, with 58% of its kinetic energy on F (58% on F2), 23% on Mn and 17% on O. A mode can be low because its atoms are heavy, so these shares needn't show which atom is held most loosely.", "At 300 K its phonons are strongly damped. Heat then also shifts their frequencies, which is left out, and can change the value by a third or more. The widths and the four-phonon share may be too high, and the conductivity too low, since the crystal has stiff bonds, with phonons up to 3676 cm⁻¹, and where such bonds swing, as in a molecular ion, this method can overstate four-phonon scattering. Hydrogen's zero-point motion is large, and its effect on the force constants is left out. In our test, r²SCAN gave LiH 1.5 times its measured conductivity, and NaH 3 times a pressed pellet's.", "A separate calculation of its harmonic spectrum, by frozen waves, found no imaginary mode at its own wavevectors."]}, "run_times": {"this_property": ["Drawing of randomly displaced supercells: 2 s on 4 vCPUs (AMD EPYC).", "r²SCAN+U single point, 58 runs (spin-polarised): from 8 s (78 atoms, 4 k-points) to 49 s (130 atoms, 2×2×2 k-mesh) on 16 vCPUs, summing to 16 min.", "PBEsol+U single point (26 atoms, 45 k-points, spin-polarised): 18 s on 4 vCPUs (AMD EPYC).", "PBEsol+U single point (26 atoms, 144 k-points, spin-polarised): 11 s on 16 vCPUs (AMD EPYC).", "PBEsol+U relaxation (26 atoms, 45 k-points, spin-polarised, 7 steps): 14 s on 16 vCPUs (AMD EPYC).", "PBEsol+U single point with band energies, 2 runs (26 atoms, 144 k-points, spin-polarised): 14 s (bands at 15 k-points) and 27 s (bands at 91 k-points) on 16 vCPUs (AMD EPYC).", "PBEsol+U DFPT permittivity and Born charges with their ground state (26 atoms, 45 k-points, further k-points of its own for the field's response, spin-polarised): 42 s on 16 vCPUs (AMD EPYC).", "phono3py and FourPhonon, phonon Boltzmann transport with three-phonon scattering and randomly sampled four-phonon processes, after a fit of force constants to given forces (26 atoms, 210 three-phonon q-points): 5.4 min on 16 vCPUs (AMD EPYC).", "Together these used 6.3 vCPU-hours."]}}